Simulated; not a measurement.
{"formula": "Sm3Pt7Sb4", "space_group": "C2/m", "property": "Bader charges", "method": {"name": "r²SCAN, with Bader's analysis of the density", "program": "our DFT code", "known_error": "In our tests on ten compounds of lanthanides with 4f in the core, our DFT code's charge on the lanthanide was 0.03 to 0.08 e higher than VASP's, and no other element's differed by more."}, "notes": ["Sites are numbered by element in the order of the structure's list, and are given only where an element's atoms differ by 0.05 e or more.", "A Bader charge is not an oxidation state: in a salt it's usually smaller, and in an alloy it also counts how the atoms share the space.", "Our own script averages the atoms' charges, and gives any maximum of the density on a bond between two like atoms of a non-metal or metalloid to those atoms.", "Electrons between the atoms, as in an electride, count as an atom's unless the density has a maximum there.", "The values leave out spin–orbit coupling.", "The remaining notes are on the crystal's structure and ground state.", "Sm is calculated as trivalent, with its 4f electrons held in the core, so their moment and levels are left out. Its PAW file is pslibrary's, regenerated with an added f projector that was set by agreement with VASP.", "The ground state's values with spin–orbit coupling are our DFT code's without it, plus the changes that VASP finds in r²SCAN, since our DFT code can't add it with our PAW files that hold 4f electrons in the core."], "structure": {"cell": {"a": 16.586, "b": 4.272, "c": 10.471, "beta": 128.99}, "sites": [["Sm", "2a", 0, 0, 0], ["Sm", "4i", 0.3288, 0, 0.3152], ["Pt", "2c", 0, 0, 0.5], ["Pt", "4i", 0.1228, 0, 0.8447], ["Pt", "4i", 0.33, 0, 0.7294], ["Pt", "4i", 0.4832, 0, 0.6735], ["Sb", "4i", 0.1395, 0, 0.409], ["Sb", "4i", 0.3283, 0, 0.9742]], "relaxed_in": "r²SCAN", "starting_structure": "a measured one from the Crystallography Open Database"}, "values": {"mean_charges_e": {"Sm": 1.71, "Pt": -0.92, "Sb": 0.32}, "charges_of_unlike_sites_e": {"Pt1": -0.63, "Pt2": -0.96, "Pt3": -1.2, "Pt4": -0.73}, "mean_basin_volumes_Å3": {"Sm": 17.7, "Pt": 21.8, "Sb": 20.7}}, "ground_state": {"method": "r²SCAN", "program": "our DFT code", "energy_above_hull_meV_per_atom": 29, "magnetic_order_without_4f_moments": "none"}, "run_times": {"this_property": ["Our DFT code, r²SCAN single point with Bader charges (14 atoms, 324 k-points): 27 s on 16 vCPUs (AMD EPYC)."]}}